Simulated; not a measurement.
{"property": "capture of carriers at a defect's level", "host": "α-Al₂O₃", "formula": "Al2O3", "space_group": "R-3c", "defect": "C on a site of O next to F on a site of O", "symbol": "C_O–F_O", "level": "(-2/-3)", "series": ["Capture at the levels of C_O–F_O in α-Al₂O₃", "Capture at the (-2/-3) level of C_O in α-Al₂O₃, alone and with a neighbouring defect", "Capture at the (-2/-3) level of F_O in α-Al₂O₃, alone and with a neighbouring defect"], "method": "Every value is calculated by DFT, and not measured, in our plane-wave PAW DFT code. Each is under its method's name: the screened hybrid HSE06; DD-r²SCAN, which is r²SCAN with a share of 1/ε∞ = 0.322 of unscreened exact exchange; the middle-range hybrid HISS; or plain r²SCAN, whose gap is too narrow. The cell has 190 sites, on r²SCAN's lattice, with one mean-value k-point and smooth cutoffs centred on 510 eV (HSE06 and HISS) and 570 eV (DD-r²SCAN and r²SCAN). Each charge's start came from a search of many sites, shapes and spins in r²SCAN and HSE06, on an earlier build. HSE06 relaxed those starts. To find two states that a downhill path joins, one charge's structure is then given the other charge and relaxed. Each method relaxed both states at those spins, and followed each along the line through the minima, with closed shells kept unpolarised. Lower electronic states were searched for at both minima's structures, and not at the other points. The points take a looser SCF tolerance than the default, which moved a test's energy by under 0.2 meV. Where the carrier leaves its orbital on the defect, the difference of the two curves is extended as a straight line. Levels have Kumagai and Oba's correction (Phys. Rev. B 89, 195205), and count from that method's own band edges. The ions beyond the cell are added, as a second vibration that a point charge displaces, to the relaxation energies, Huang–Rhys factors, light, barriers and cross-sections. Cross-sections follow Alkauskas, Yan and Van de Walle (Phys. Rev. B 90, 075202), on each method's anharmonic curves. All take HSE06's electron–phonon coupling with the bands within 26 meV of the edge, uncorrected for the cell's charge, and a point charge's Sommerfeld factor at HSE06's harmonic mean mass. That analysis is by our own code. There is no spin–orbit coupling, dispersion term, vibrational entropy or narrowing of the gap by vibrations.", "lab_check": {"result": "This kind missed most of the marks that were set before it was compared with measurements. Only its levels passed. The figures are HSE06's, mostly for Si, Ge and GaN, and no gate oxide or silicon nitride was checked.", "levels": "Passed in HSE06 and DD-r²SCAN, and missed in the other two. 55 of 57 were found, and missed by 0.13 eV on average (10% of the gap), and by up to 0.67. DD-r²SCAN's missed by 0.13, HISS's by 0.18 and r²SCAN's by 0.28. Differences within a host missed by 0.14 eV, which is 90% of their mean size, though those over 0.2 eV had the right sign in 93% of pairs. The only three in oxides (Ga₂O₃ and ZnO) were all about 0.4 eV too shallow (34 to 71% of their depth). HSE06's gaps of GaN and AlN are 8% too narrow, and the other hybrids' 5 to 16% too wide. Oxides' gaps may be further off.", "relaxation_energies": "Missed. 20 were too large by 0.17 eV on average (53% of the measured mean), as an offset and not a factor, and the other hybrids' were larger still. In GaN about 0.07 eV of that comes from how the measured ones are defined. Changes within a host were good to 28%, and those over 0.1 eV had the right sign in 96% of pairs. Ten phonon energies were 37% too low, largely as they leave out the ions beyond the cell.", "light": "Missed. All 16 energies were too low, by 0.45 eV on average (17%; DD-r²SCAN's missed by 12% and HISS's by 11%) and by up to 1.3 in ZnO, though changes over 0.2 eV within a host all had the right sign. Ten widths in GaN were within 11% on average, but their order was unreliable.", "cross_sections": "Missed badly. 30 of 44 got a value. The 16 that release under three times their relaxation energy were off by a median factor of 10, and by up to 10⁵. The other 14 were off by a median factor of about 6,000, and by up to 10¹⁰ or more, nearly all too low, as were all 7 at attractive centres.", "barriers": "Missed. The cross-sections' own had a value for only 11, which missed by 0.02 eV on average, or as much as their size. Of the 16 classical barriers on the curves, 8 were under 0.1 eV, and the rest were 0.12 to 2.3 eV. So a high barrier or a small cross-section here doesn't show that the real capture is slow."}, "known_error": "A random sample, of 69 levels of 25 defects, was repeated in HSE06 in a cell about twice as large, at one k-point. In gaps over 2 eV the levels moved by 0.3% of the gap on average, the relaxation energies by 1.5% of their mean and the barriers by 5% of theirs. In narrower gaps those were 1.3%, 7% and 27%, the last mostly in a few cases. Cross-sections typically moved under twofold, but at worst by over 10⁵ (in Ge). By the later, fuller set of those repeats, about one in nine distances between the minima, and one in seven Huang–Rhys factors, moved by 10% or more. Searching 26 crossings in all coordinates changed their barriers by about 20% of their mean, and lowered 5 by over 0.1 eV. In a small cell, VASP's HSE06 repeated 172 sums of the two relaxation energies to 0.3% of their mean in the wider gaps, and to 0.5% in the narrower. In one more it ended in another electronic state, and was 55% higher. A barrier that rests on an extended curve is rough. Searching 61 defects again, with three times the random moves, found a lower state at 7 of their 183 stable charges (4%).", "definitions": "Q is the mass-weighted distance along the straight line from the higher charge's minimum (x = 0) to the lower's (x = 1). A charge's relaxation energy is its energy at the other's structure above its own minimum. Its phonon energy is from the cell's curvature along Q about that minimum, and its Huang–Rhys factor counts the phonons in its relaxation. A barrier on the curves is the least classical energy at which the two states meet, with the carrier at its band's edge. Tunnelling or a crossing off the line can make a real activation energy far lower, and a repulsive centre's field adds to it. Marcus's is (released − λ)²/4λ, for the mean relaxation energy λ, where the two are within twofold. A capture is inverted if it releases more than the final charge's relaxation energy. Light's energies are vertical ones, between the level and that band's edge. They're given where they lie in the gap and both charges keep the carrier on the defect, and don't show that it glows. A width is at half height, for a Gaussian. It takes one vibration along the line for all those in the cell, and so is narrower than they would give wherever soft and stiff ones both take part. A cross-section is for direct capture by many phonons alone, into one final structure, and is the coefficient over √(3kT/m), with the density-of-states mass. It leaves out capture through excited or hydrogen-like states, other vibrations, Auger capture and light, so a real one can be far larger. The carrier is taken to be in its band, though many oxides trap holes by themselves. A host's atom between the sites, with an empty site beside it, has sometimes just swung aside by about 1 Å, with its bonds whole. A small v is a vacancy.", "notes_with_values_in_HSE06_unless_they_name_another_method": ["Some of these results are doubtful; see the notes after them."], "band_gap_eV": {"HSE06": 8.11, "DD-r²SCAN": 10.15, "HISS": 9.45, "r²SCAN": 7.15}, "level_above_valence_band_eV": {"HSE06": 7.05, "DD-r²SCAN": 8.32, "HISS": 7.84, "r²SCAN": 6.37}, "distance_between_the_minima_u½Å": {"HSE06": 2.99, "DD-r²SCAN": 3.05, "HISS": 3.05, "r²SCAN": 2.97}, "longest_move_of_an_atom_Å": {"HSE06": 0.45, "DD-r²SCAN": 0.46, "HISS": 0.46, "r²SCAN": 0.45}, "part_of_each_relaxation_energy_from_ions_beyond_the_cell_eV": 0.39, "states": [{"charge": -2, "net_spin_μB": 1, "structure_in_HSE06": "One C lies on a 4-fold site of O, with 5 Al at 1.90 to 2.01 Å. One Al lies between the sites, with 2 O at 1.82 to 1.87 Å, 1 F at 1.87 Å and 1 C at 1.99 Å. One F lies 0.75 Å from a 4-fold site of O, with 3 Al at 1.87 to 2.07 Å and 2 O at 2.34 to 2.36 Å. A 6-fold site of Al is empty, 3.22 Å from the C, 1.35 Å from the Al and 1.86 Å from the F.", "relaxation_energy_eV": {"HSE06": 1.97, "DD-r²SCAN": 2.09, "HISS": 2.13, "r²SCAN": 1.95}, "phonon_energy_meV": {"HSE06": 38, "DD-r²SCAN": 38, "HISS": 39, "r²SCAN": 37}, "Huang_Rhys_factor": {"HSE06": 46.0, "DD-r²SCAN": 48.0, "HISS": 48.0, "r²SCAN": 45.0}}, {"charge": -3, "net_spin_μB": 0, "structure_in_HSE06": "One C lies on a 4-fold site of O, with 5 Al at 1.89 to 2.07 Å. One Al lies between the sites, with 1 F at 1.89 Å, 2 O at 1.89 to 1.96 Å and 1 C at 2.07 Å. One F lies between the sites, with 2 Al at 1.78 to 1.89 Å and 2 O at 2.26 to 2.28 Å. A 6-fold site of Al is empty, 3.21 Å from the C, 1.25 Å from the Al and 2.05 Å from the F. A 4-fold site of O is empty, 2.50 Å from the C, 1.29 Å from the Al and 1.17 Å from the F. The two empty sites are 1.86 Å apart.", "relaxation_energy_eV": {"HSE06": 1.94, "DD-r²SCAN": 2.15, "HISS": 2.19, "r²SCAN": 1.85}, "phonon_energy_meV": {"HSE06": 43, "DD-r²SCAN": 44, "HISS": 44, "r²SCAN": 43}, "Huang_Rhys_factor": {"HSE06": 39.0, "DD-r²SCAN": 43.0, "HISS": 44.0, "r²SCAN": 37.0}}], "electron_capture": {"reaction": "C_O–F_O(-2) + e⁻ → C_O–F_O(-3)", "centre": "repulsive", "energy_released_eV": {"HSE06": 1.06, "DD-r²SCAN": 1.83, "HISS": 1.6, "r²SCAN": 0.78}, "barrier_on_the_curves_eV": {"DD-r²SCAN": 0.01, "HISS": 0.05}, "Marcus's_barrier_eV": {"HSE06": 0.1, "DD-r²SCAN": 0.01, "HISS": 0.04, "r²SCAN": 0.17}, "absorbed_light_that_frees_the_carrier_eV": {"HSE06": 3.04, "DD-r²SCAN": 3.93, "HISS": 3.73, "r²SCAN": 2.72}, "direct_multiphonon_cross_section_at_300_K_cm²": {"HSE06": 5e-19, "DD-r²SCAN": 1.9e-17, "HISS": 6.4e-18, "r²SCAN": 3.6e-20}, "its_range_among_the_hybrids_in_decades": 1.6, "in_HSE06": {"coupling_eV_per_u½Å": 0.13, "coupling_taken_at": "C_O–F_O(-3)", "Sommerfeld_factor_at_300_K": 0.00023, "coefficient_at_300_K_cm³_per_s": 9.5e-12, "cross_section_cm²": {"150 K": 1.2e-20, "450 K": 3.4e-18}, "its_activation_energy_near_300_K_eV": 0.13}}, "hole_capture": {"reaction": "C_O–F_O(-3) + h⁺ → C_O–F_O(-2)", "centre": "attractive", "energy_released_eV": {"HSE06": 7.05, "DD-r²SCAN": 8.32, "HISS": 7.84, "r²SCAN": 6.37}, "barrier_rests_on_an_extended_curve_in": "HSE06, DD-r²SCAN, HISS and r²SCAN", "barrier_on_the_curves_eV": {"HSE06": "over 2.5", "DD-r²SCAN": "over 2.5", "HISS": "over 2.5", "r²SCAN": "over 2.5"}, "Marcus's_barrier_eV": {"HSE06": "over 2.5", "DD-r²SCAN": "over 2.5", "HISS": "over 2.5", "r²SCAN": "over 2.5"}, "emitted_light_eV": {"HSE06": 5.08, "DD-r²SCAN": 6.22, "HISS": 5.72, "r²SCAN": 4.43}, "its_width_at_0_K_eV": {"HSE06": 0.74, "DD-r²SCAN": 0.76, "HISS": 0.76, "r²SCAN": 0.73}, "doubts_on_the_cross_section": "In HSE06 the capture releases over three times its relaxation energy, where one vibration gives far too little, and other routes usually take over. An attractive centre often captures much faster through its hydrogen-like states.", "direct_multiphonon_cross_section_at_300_K_cm²": {"HSE06": "under 1e-24", "DD-r²SCAN": "under 1e-24", "HISS": "under 1e-24", "r²SCAN": "under 1e-24"}, "in_HSE06": {"coupling_eV_per_u½Å": 0.0005, "coupling_taken_at": "C_O–F_O(-2)", "Sommerfeld_factor_at_300_K": 46.0}}, "agreement_between_methods": {"the_level_lies": {"in the gap's upper half": "HSE06, DD-r²SCAN, HISS and r²SCAN"}, "the_lower_barrier_on_the_curves_is": {"the electron's": "HSE06, DD-r²SCAN, HISS and r²SCAN"}, "the_electron's_capture_is": {"not inverted": "HSE06, DD-r²SCAN, HISS and r²SCAN"}, "the_hole's_capture_is": {"inverted": "HSE06, DD-r²SCAN, HISS and r²SCAN"}, "range_of_λ_among_the_hybrids_as_percent_of_its_mean": 10}, "atoms_in_HSE06": {"orbital_that_takes_the_carrier": "By Löwdin's projections at x = 0.5 and one k-point, which can make like atoms differ, it has 25% on Al7 (mostly p), 23% on Al1 (mostly p), 8% on C1 (mostly p), 8% on Al6 (mostly p), 6% on O7 (mostly p) and 6% on F1 (mostly p), and 2% on the half of the atoms that is furthest from the defect.", "bonds_and_near_distances_that_change_most_Å_from_-2_to_-3": ["Al6–F1 2.067 → 2.376", "Al3–F1 1.916 → 1.778", "Al6–O6 1.906 → 2.015", "O2–Al1 1.869 → 1.957", "Al7–O7 2.074 → 2.156", "Al6–O8 1.864 → 1.945"], "columns": "atom | place at x = 0, in Å from the defect's middle | move to x = 1, in Å | moments at x = 0 and 1, in μB", "nearest_atoms": ["C1 | 0.76 -0.25 1.72 | 0.01 0.02 -0.02 | 0.06 0.00", "Al1 | -0.53 -0.27 0.21 | 0.06 0.18 -0.15 | 0.19 0.00", "F1 | 0.51 0.93 -0.80 | 0.41 -0.16 -0.10 | 0.10 0.00", "O1 | 0.17 -1.86 -0.33 | 0.01 0.05 -0.01 | 0.00 0.00", "O2 | -2.35 -0.51 -0.15 | -0.02 -0.01 0.00 | 0.03 0.00", "Al2 | -0.76 -0.41 2.84 | 0.00 0.00 -0.06 | 0.01 0.00", "Al3 | 1.83 0.91 0.58 | 0.07 -0.04 -0.01 | 0.02 0.00", "Al4 | 1.65 -1.82 1.07 | 0.00 0.02 -0.01 | 0.01 0.00", "Al5 | 1.54 0.95 3.14 | -0.01 0.01 -0.01 | 0.01 0.00", "Al6 | -0.78 2.31 -1.64 | -0.07 -0.07 0.15 | 0.04 0.00", "O3 | -1.48 0.94 -2.52 | -0.01 -0.02 0.00 | 0.01 0.00", "O4 | -1.51 -1.74 -2.56 | -0.01 -0.01 -0.01 | 0.00 0.00", "O5 | 0.86 -0.49 -2.66 | 0.00 -0.07 -0.07 | 0.00 0.00", "O6 | 0.92 2.49 -2.50 | -0.02 0.00 0.03 | 0.00 0.00", "Al7 | -0.75 2.34 1.16 | 0.04 -0.04 -0.08 | 0.23 0.00", "O7 | -2.24 2.36 -0.28 | -0.14 0.08 0.01 | 0.07 0.00", "O8 | -1.67 3.74 -2.45 | -0.02 -0.01 0.02 | 0.00 0.00"]}, "curves_in_HSE06": {"columns": "x | Q in u½Å | the cell's energy in eV above its own minimum, of C_O–F_O(-2) | of C_O–F_O(-3). Brackets mark a point that the curve leaves out, as one charge's electrons are changing their state there or before it, and a dash one that wasn't obtained.", "points": ["-1.40 | -4.18 | 2.546 | –", "-0.98 | -2.94 | 1.368 | (3.562)", "-0.64 | -1.90 | 0.594 | (2.880)", "-0.30 | -0.90 | 0.136 | (2.224)", "0.00 | 0.00 | 0.000 | 1.546", "0.25 | 0.75 | 0.095 | 0.963", "0.50 | 1.50 | 0.386 | 0.460", "0.75 | 2.24 | 0.879 | 0.121", "1.00 | 2.99 | 1.577 | 0.000", "1.27 | 3.81 | 2.563 | 0.155", "1.53 | 4.59 | 3.708 | 0.610", "1.80 | 5.39 | (5.066) | 1.407", "2.08 | 6.23 | (6.646) | 2.605"]}, "host_crystal": {"primitive_cell_Å": ["-4.7596 0.0000 0.0000", "2.3798 -4.1219 0.0000", "-2.3798 1.3740 4.3321"], "supercell_matrix": [[-2, -3, -1], [0, 2, -1], [3, 0, -1]], "nearest_image_Å": 12.7, "means_over_directions_in_r²SCAN": {"optical_permittivity": 3.1, "static_permittivity": 10.1, "mean_longitudinal_optical_phonon_meV": 108}, "masses_of_one_band_and_valley_in_HSE06": {"electron": {"density_of_states": 0.38, "harmonic_mean": 0.38}, "hole": {"density_of_states": 2.1, "harmonic_mean": 0.9}}}, "notes_on_the_results": {"notes_with_values_in_HSE06_unless_they_name_another_method": ["C_O–F_O(-2) is never the lowest charge if another defect of the same atoms counts at -1 (a negative U), by at least 0.82 eV: -1 and -3 are equal at 7.87 eV from the valence band's edge.", "In C_O–F_O(-3), F has left its site."]}, "run_times": ["HSE06 relaxation and search for lower electronic states in our DFT code, 3 runs (190 atoms): 20 to 36 s each on one H100.", "HSE06 in our DFT code: both charges' relaxations, the points of both curves, and the searches for lower electronic states (190 atoms): 148 s on one H100.", "HSE06 relaxation of the perfect supercell, and band edges in the primitive cell, in our DFT code (190 atoms): 22 s on one H200.", "HSE06 electron–phonon couplings with the band edges in our DFT code (190 atoms): 104 s on one H100.", "DD-r²SCAN in our DFT code: both charges' relaxations, the points of both curves, and the searches for lower electronic states (190 atoms): 212 s on one H100.", "DD-r²SCAN relaxation of the perfect supercell, and band edges in the primitive cell, in our DFT code (190 atoms): 15 s on one H100.", "HISS in our DFT code: both charges' relaxations, the points of both curves, and the searches for lower electronic states (190 atoms): 203 s on one H100.", "HISS relaxation of the perfect supercell, and band edges in the primitive cell, in our DFT code (190 atoms): 28 s on one H200.", "r²SCAN in our DFT code: both charges' relaxations, the points of both curves, and the searches for lower electronic states (190 atoms): 608 s on 32 vCPUs (Intel Xeon 6975P-C).", "r²SCAN relaxation of the perfect supercell, and band edges in the primitive cell, in our DFT code (190 atoms): 20 s on 32 vCPUs (Intel Xeon)."]}